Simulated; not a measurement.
{"formula": "Ba3YRu2O9", "space_group": "P6_3/mmc", "property": "refractive index and optical absorption", "method": {"name": "r²SCAN by independent particles, moved to HSE06's gap, without excitons, local fields, phonons or spin–orbit coupling", "program": "dft", "known_error": "We have no test on magnets, and in our tests on 54 other crystals with direct gaps over 1.2 eV, it missed the refractive index measured below the gap by 3% on average."}, "notes": ["The onsets share the error of HSE06's gap. In our one test on a magnet of a 4d or 5d metal HSE06's gap was about 2 eV wider than the measured one, and in 44 magnetic insulators of 3d metals it missed by 0.7 eV on average.", "The remaining notes are on the crystal's structure and ground state.", "r²SCAN can choose the wrong magnetic order, or give one to a crystal that really has none."], "caution": "Some of these results are doubtful; see the notes after them.", "values": {"refractive_index_at_long_wavelengths": 2.43, "electronic_permittivity": 5.9, "refractive_index_at_589_nm": 2.31, "refractive_index_at_589_nm_by_polarisation": {"across c": 2.02, "along c": 2.81}, "birefringence_at_long_wavelengths": 0.34, "birefringence_at_589_nm": 0.785, "abbe_number": null, "onset_of_direct_absorption_at_1_per_μm_eV": 1.72, "onset_above_band_gap_eV": 0.1, "onset_of_direct_absorption_at_10_per_μm_eV": 1.89, "direct_absorption_at_589_nm_per_μm": 3.3, "efficiency_of_an_ideal_solar_cell_0.5_μm_thick_by_direct_absorption_percent": 25.7}, "structure": {"cell": {"a": 5.911, "c": 14.463}, "sites": [["Ba", "2b", 0, 0, 0.25], ["Ba", "4f", "1/3", "2/3", 0.0982], ["Y", "2a", 0, 0, 0], ["Ru", "4f", "1/3", "2/3", 0.6617], ["O", "6h", 0.5111, 0.0222, 0.25], ["O", "12k", 0.1757, 0.3514, 0.5886]], "relaxed_in": "r²SCAN", "starting_structure": "a calculated one from the Materials Project"}, "ground_state": {"method": "r²SCAN", "program": "dft", "energy_above_hull_meV_per_atom": 0, "magnetic_order": "antiferromagnetic"}, "notes_on_the_results": {"notes": ["Every transition is moved up by 0.89 eV, which makes the least direct gap 1.72 eV, as in HSE06. The band gap in HSE06 is 1.61 eV, and without phonons nothing is absorbed between the two.", "The transition across r²SCAN's least direct gap, at L, is weak: its Kane energy 2|p|²/m is 0.03 eV, as a mean over polarisations (0.00 across c and 0.10 along c). No transition at that point up to 3.0 eV higher has a mean Kane energy of 1 eV.", "The polarisations' onsets lie close together: their spread, from where one reaches 1 per μm to where all do, is 0.04 eV.", "Up to 9 eV, the mean ε₂, smoothed, has 6 peaks, of which the lowest in energy and the most prominent are 3.1 at 1.9 eV, 5.6 at 2.5 eV, 6.3 at 6.3 eV and 6.6 at 8.0 eV.", "Light of 589 nm lies above the direct gap, so the index there is the real part of a complex one, which we haven't tested and which can change fast with the wavelength. The mean index doesn't rise from 656 nm to 486, where it is 3.11 and 1.47, so it has no Abbe number.", "Sunlight (AM1.5G) offers 25.0 mA/cm² above the band gap of 1.61 eV, of which a film 500 nm thick on a mirror, with no reflection at its front, absorbs 21.3 by direct transitions. With only the radiative loss of a perfect absorber with that gap, a film's efficiency would be 25.7%. That is as uncertain as the absorption near the edge.", "The shift exceeds the gap that it corrects, so the strength of the absorption near the edge is uncertain. Where that absorption is strong, the index is uncertain too, even at long wavelengths. In a magnet one shift for all transitions is crude, and those within an ion's own shell, which colour many such crystals, are missing.", "The remaining notes are on the crystal's structure and ground state.", "Without a U, the gap in r²SCAN of a compound with moments on an open d shell can be several times too narrow.", "The ground state leaves out spin–orbit coupling, which is strong on Ru, and can change or remove the moments, and with them the order and any gap."]}, "run_times": {"this_property": ["HSE06 single point with band energies (30 atoms, 32 k-points, bands at 2 k-points, spin-polarised): 3.0 min on 16 vCPUs (AMD EPYC).", "r²SCAN single point with independent-particle optics, 2 runs (30 atoms, 147 k-points, spin-polarised): 65 s (1 k-point for the optics, 99 empty bands) and 27 min (153 empty bands) on 16 vCPUs (AMD EPYC).", "Together these used 8.3 vCPU-hours."]}}